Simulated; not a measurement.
{"formula": "Ca3Ge5", "space_group": "Cmcm", "property": "electric field gradients and quadrupole couplings", "method": {"name": "r²SCAN", "program": "dft", "known_error": "In our tests on 74 crystals, 83 quadrupole couplings of various elements lay typically 10% from the measured ones, and within 25% four times in five, though small ones can be far off."}, "notes": ["The gradients are for atoms at rest. Vzz is the tensor's principal value of largest size. A coupling is the size of eQVzz/h, for the isotope's tabulated quadrupole moment Q (Stone, IAEA, INDC(NDS)-0833, 2021). A site's number counts its element's sites in the structure's order."], "caution": "Some of these results are doubtful; see the notes after them.", "values": {"sites": {"Ca1": {"Vzz_1e21_V_per_m2": -0.78, "asymmetry": 0.05, "Vzz_axis": "along c (towards a neighbouring Ge)", "isotope": "43Ca", "quadrupole_coupling_size_MHz": 0.768, "highest_NQR_line_MHz": 0.164}, "Ca2": {"Vzz_1e21_V_per_m2": 0.76, "asymmetry": 0.13, "Vzz_axis": "towards a neighbouring Ge", "isotope": "43Ca", "quadrupole_coupling_size_MHz": 0.754, "highest_NQR_line_MHz": 0.161}, "Ge1": {"Vzz_1e21_V_per_m2": -3.73, "asymmetry": 0.38, "isotope": "73Ge", "quadrupole_coupling_size_MHz": 17.7, "highest_NQR_line_MHz": 2.91}, "Ge2": {"Vzz_1e21_V_per_m2": -8.26, "asymmetry": 0.9, "isotope": "73Ge", "quadrupole_coupling_size_MHz": 39.1, "highest_NQR_line_MHz": 6.08}, "Ge3": {"Vzz_1e21_V_per_m2": -2.65, "asymmetry": 0.69, "isotope": "73Ge", "quadrupole_coupling_size_MHz": 12.6, "highest_NQR_line_MHz": 2.01}}}, "structure": {"cell": {"a": 9.572, "b": 7.78, "c": 9.682}, "sites": [["Ca", "4c", 0, 0.1593, 0.25], ["Ca", "8e", 0.2974, 0, 0], ["Ge", "4c", 0, 0.5575, 0.25], ["Ge", "8f", 0, 0.1867, 0.5568], ["Ge", "8g", 0.1922, 0.7932, 0.25]], "relaxed_in": "r²SCAN", "starting_structure": "a guess, made by putting other elements into another crystal's structure, and relaxing or resizing it with learned potentials"}, "ground_state": {"method": "r²SCAN", "program": "dft", "energy_above_hull_meV_per_atom": 69, "magnetic_order": "none"}, "notes_on_the_results": {"notes": ["At Ge1, Ge2 and Ge3, a coarser mesh of k-points may change the gradient by up to a quarter, or by 0.04 × 10²¹ V/m² where it is small.", "Where the asymmetry is near 1, Vzz's sign and axis say little.", "The remaining notes are on the crystal's structure and ground state.", "Another structure of this formula, one built by analogy with a form of Yb₃Ge₅, in space group P-62m, lies 14 meV per atom below the crystal."]}, "run_times": {"this_property": ["r²SCAN single point with electric field gradients, 2 runs (16 atoms): 9 s (512 k-points) and 18 s (240 k-points) on 16 vCPUs."]}}